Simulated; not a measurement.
{"formula": "KCu2InCl6", "space_group": "R-3", "property": "effective masses", "method": {"name": "r²SCAN+rVV10 without spin–orbit coupling or phonons, as the bare bands' conductivity masses, averaged over each edge's carriers at 300 K", "program": "The DFT code and BoltzTraP2 26.3.1"}, "notes": ["A carrier's mass is the harmonic mean over directions.", "The distance to the next band is the least at one k-point, among the states within 0.1 eV of the edge.", "Spin–orbit coupling on its heavy atoms can change the masses markedly.", "Spin–orbit coupling splits a degenerate valence top, and can make the holes' density-of-states mass lighter.", "Values are capped at 50 mₑ. A heavier mass is only rough, and the interpolation's noise can make it far too light.", "Coordinates of k are in the reciprocal axes of the conventional cell.", "The remaining notes are on the crystal's structure and ground state.", "r²SCAN binds monovalent Cu in halides too weakly against divalent Cu and the metal, by 0.3 to 0.5 eV for each Cu atom in our tests against measurement. So it makes the real CuCl, CuBr and CuI unstable, and halides with less Cu too stable.", "r²SCAN+rVV10 puts Cu's and Ag's filled d levels too high, so such a compound's gap is typically 1 to 2 eV too narrow, and can close."], "caution": "Some of these results are doubtful; see the notes after them.", "structure": {"cell": {"a": 6.711, "c": 19.661}, "sites": [["K", "3a", 0, 0, 0], ["Cu", "6c", 0, 0, 0.2312], ["In", "3b", 0, 0, 0.5], ["Cl", "18f", 0.0129, 0.3698, 0.0925]], "relaxed_in": "r²SCAN+rVV10", "starting_structure": "a calculated one from the Alexandria database"}, "values": {"electron_mass_mₑ": 0.58, "electron_masses_by_direction_mₑ": {"in the ab plane": 0.48, "along c": 0.96}, "electron_density_of_states_mass_mₑ": 0.57, "effective_density_of_conduction_states_at_300_K_per_cm3": 1.1e+19, "conduction_bottom_at": "Γ", "distance_to_the_next_conduction_band_eV": 2.27, "hole_mass_mₑ": 7.5, "hole_masses_by_direction_mₑ": {"in the ab plane": 5.1, "along c": "over 50"}, "hole_density_of_states_mass_mₑ": 15, "effective_density_of_valence_states_at_300_K_per_cm3": 1.5e+21, "valence_top_at": "zone-boundary point k = (0, 0, 1.5)", "distance_to_the_next_valence_band_eV": 0.0}, "ground_state": {"method": "r²SCAN+rVV10", "program": "dft", "energy_above_hull_meV_per_atom": 49, "magnetic_order": "none"}, "notes_on_the_results": {"notes": ["Holes, whose edge lies at the zone-boundary point k = (0, 0, 1.5): 5.11 mₑ in the ab plane and 160 along c, with a harmonic mean of 7.55. Their density-of-states mass, with all bands and valleys, is 15.5 mₑ. Two bands meet at the edge, to within 5 meV.", "The gap of these bands, 1.62 eV, is well under HSE06's with spin–orbit coupling, 2.85, so their edges may be other states than the real ones, or have other shapes."], "on_the_method": {"known_error": "We have no test on bands as narrow as its holes', whose masses depend strongly on the functional, and whose real carriers often hop as small polarons."}}, "run_times": {"this_property": ["r²SCAN+rVV10 single point with band energies (10 atoms, 50 k-points, bands at 40 k-points): 10 s on 4 vCPUs (Intel Xeon).", "r²SCAN+rVV10 single point with band energies, 4 runs (10 atoms, 50 k-points): from 10 s (bands at 236 k-points) to 12 s (bands at 320 k-points) on 16 vCPUs (Intel Xeon), summing to 44 s.", "BoltzTraP2, band interpolation and Boltzmann transport (10 atoms, 5 bands, 386 irreducible k-points): 4 s on 4 vCPUs (AMD EPYC).", "Together these used 13 vCPU-minutes."]}}